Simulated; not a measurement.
{"fragment": "CHCHCHCHCC", "formula": "C6H4", "face": "Mo(111)", "about": "Part of a network of reactions for the thermal atomic layer deposition of Mo on itself. The slab was cut from the crystal at rev-vdW-DF2's lattice (a = 3.149 Å), and is 9.7 Å thick, with its lowest 50% of atoms held. In rev-vdW-DF2 its surface energy is 8% above that of the lowest face that was tried, (110). In rev-vdW-DF2's tests of this slab with Cl, CO and an adatom, a finer k-mesh than the energies' moved an energy of adsorption by up to 0.03 eV (1.5%), a wider cell (where the site was the same) by 0.010 eV (0.6%), and more held layers by 0.06 eV (3.7%), where the percentages are of those energies' mean size.", "method": "Plane-wave PAW DFT. rev-vdW-DF2 made the structures and vibrations, from starts that learned potentials proposed, and r²SCAN+rVV10, optB88-vdW and RPBE are single points on those structures. optB88-vdW is close kin to rev-vdW-DF2, so their agreement shows little, and RPBE has no dispersion, so it binds large fragments too weakly. A star marks what is adsorbed. Each fragment is alone in its cell on a clean face, where a film that grows is crowded and rough. Energies are electronic, with no zero-point energy unless they say so. The slab is Mo84, with its lowest 42 atoms held, in a cell of 1.20 nm² by 25 Å, with a dipole correction. Its k-mesh is 2×2 shifted for structures and 3×3 shifted for energies, which are extrapolated from a Gaussian smearing of 0.2 eV. Each energy had a search for lower electronic states. rev-vdW-DF2's also tested for a magnet, and the other methods have spin only where it found one. Free molecules and solids were relaxed in rev-vdW-DF2 too, in cells and meshes of their own, and each method has one cutoff for them and the slab. Atoms count as bonded within 1.22 times the sum of their covalent radii plus 0.1 Å, and hollows of different stacking aren't told apart. Wavenumbers are with the slab held still, so by the reduced mass the stretch of a bond to one of its atoms is too low, by up to about half where that atom is much the lighter.", "search": "The learned potential PET-MAD relaxed 112 starts, which were made by docking it at random sites. It then tried 96 changes to the lowest. Another learned potential relaxed 144 more starts. DFT relaxed 5 of the proposed structures.", "known_errors": ["Against 9 binding energies of H, O and small molecules on Ru, Rh and Ir, derived from measurements, the mean absolute error was 0.33 eV (29% of the mean size) in rev-vdW-DF2, 0.49 (43%) in r²SCAN+rVV10, 0.33 (29%) in optB88-vdW and 0.29 (25%) in RPBE. In rev-vdW-DF2, all of them were too strong. RPBE's error is mostly that of NH₃ and two alkanes, which it binds too weakly or not at all. In rev-vdW-DF2, 7 differences between them of over 0.2 eV (0.61 on average) were 25% off, and 100% had the right sign. So rev-vdW-DF2 missed our pass mark (0.2 eV and 25%, with differences under 50% off and 85% right in sign). Trends between faces are barely tested. No measured case had a halogen, a precursor or a large ligand, or was on Mo or a compound.", "A random 75 early fragments were searched again, about three times as hard and from another seed. In rev-vdW-DF2 that found a state over 0.1 eV lower (3% of a mean formation energy) in 6 of them, by at most 0.8 eV. The larger ones among them had had about 50 to 65 starts on PET-MAD, where later ones have 112."], "first_starts_that_became_something_else_on_PET-MAD": {"CCHCHCHCC* + H*": 6, "cyclo[CH(CC)CHCHCH]*": 2, "CHCCHCHCC* + H*": 1, "cyclo[CCCHCHCHCH]*": 1, "others": 2}, "formation_energy_eV": {"reaction": "6 CH4(g) → CHCHCHCHCC* + 10 H2(g)", "rev-vdW-DF2": 4.76, "r²SCAN+rVV10": 5.38, "optB88-vdW": 4.91, "RPBE": 6.84, "range": "2.08 eV, 38% of their mean size (0.62 eV without RPBE)", "signs": "agree"}, "in_rev-vdW-DF2": {"bonded": "C to 4 Mo; C to 3 Mo; C to 1 Mo (×2); C to 2 Mo (×2)", "bonds_to_the_slab_Å": {"C1–Mo(s)": [2.12, 2.2, 2.23, 2.26], "C2–Mo(s)": [2.14, 2.44, 2.54], "C3–Mo(s)": [2.35], "C5–Mo(s)": [2.27], "C7–Mo(s)": [2.63, 2.68], "C9–Mo(s)": [2.18, 2.2]}, "own_bonds_Å": {"C1–C2": 1.42, "C2–C3": 1.43, "C3–C5": 1.43, "C5–C7": 1.43, "C7–C9": 1.45}, "bader_charge_e": -2.27, "bader_charges_e": {"C1": -0.86, "C2": -0.49, "C3": -0.14, "C5": -0.17, "C7": -0.13, "C9": -0.55}, "work_function_eV": {"clean": 4.27, "with_it": 4.12}, "d_band_centre_of_the_bonded_atoms_when_clean_eV": -0.17, "largest_move_of_a_slab_atom_Å": 0.2, "wavenumbers_cm-1": "136 177 222 232 268 321 340 390 429 477 525 572 623 723 776 795 835 887 932 1068 1112 1257 1287 1379 1397 1419 2839 2949 3025 3040", "poses_and_their_eV_above_it_on_the_structures_mesh": [["C to 4 Mo; C to 3 Mo; C to 1 Mo (×2); C to 2 Mo (×2)", 0.0], ["C to 4 Mo (×2); C to 1 Mo; C to 2 Mo (×3)", 0.08], ["C to 4 Mo (×2); C to 1 Mo; C to 2 Mo (×3)", 0.11], ["C to 4 Mo (×4); C to 1 Mo (×2); H to 2 Mo", 0.26], ["C to 4 Mo (×3); C to 1 Mo (×2); C to 2 Mo; H to 1 Mo (×2)", 0.32]], "structure_Å": "C1 0.00 0.00 0.50; C2 1.22 0.61 0.90; C3 2.25 0.30 1.84; H4 2.73 1.15 2.33; C5 2.72 -0.99 2.24; H6 3.57 -0.97 2.94; C7 2.28 -2.31 1.89; H8 2.94 -3.06 2.34; C9 1.05 -2.84 1.34; H10 0.81 -3.84 1.76; Mo(s) 0.96 -0.19 -1.50; Mo(s) -1.73 0.32 -0.67; Mo(s) -0.64 -2.08 0.15; Mo(s) 0.08 2.21 0.04; Mo(s) 2.68 1.80 -0.66; Mo(s) 3.50 -0.71 0.12; Mo(s) 1.82 -2.62 -0.69"}, "run_times": ["a search for a fragment's poses with the learned potential PET-MAD (94 atoms): 887 s on 16 vCPUs (Intel Xeon).", "relaxations with a learned potential, and not DFT (94 atoms): 15 s on one shared H100.", "rev-vdW-DF2 relaxation of a slab, 6 runs (84 to 94 atoms): 71 to 579 s each on 16 vCPUs (AMD EPYC, Intel Xeon).", "rev-vdW-DF2 single point on a slab, with a search for lower electronic states, 4 runs (84 to 94 atoms): 55 to 929 s each on 16 vCPUs (AMD EPYC, Intel Xeon).", "r²SCAN+rVV10 single point on a slab, with a search for lower electronic states, 2 runs (84 to 94 atoms): 183 to 246 s each on 16 vCPUs (AMD EPYC).", "optB88-vdW single point on a slab, with a search for lower electronic states, 2 runs (84 to 94 atoms): 81 to 88 s each on 16 vCPUs (AMD EPYC, Intel Xeon).", "RPBE single point on a slab, with a search for lower electronic states, 2 runs (84 to 94 atoms): 81 to 168 s each on 16 vCPUs (AMD EPYC, Intel Xeon).", "rev-vdW-DF2 force constants of an adsorbate by finite differences in the DFT code, 2 runs (94 atoms): 587 to 790 s each on 16 vCPUs (AMD EPYC)."]}